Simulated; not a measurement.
{"formula": "Gd2RuAl3", "space_group": "P6_3/mmc", "property": "Mössbauer parameters", "of": {"nucleus": "155Gd"}, "method": {"name": "r²SCAN", "program": "dft", "known_error": "In our tests its isomer shifts missed 17 measured ones by 0.02 mm/s on average, of a range of 0.7."}, "notes": ["The parameters are for atoms at rest. Velocities are for the γ ray of 86.5 keV. The coupling is eQVzz, for the ground level's tabulated quadrupole moment Q of +1270 mb (Stone, IAEA, INDC(NDS)-0833, 2021).", "The isomer shift is against a source in SmPd₃, from the density at the nucleus by a straight line that is fitted to the measured shifts of 17 sites. Thirteen of those sites are in closely related silicides, and none is in an oxide. In our tests on three metals, Vzz was 0.4 to 1.6 times the measured one.", "Spin–orbit coupling is left out, which can move the gradients at and beside Gd. In our tests it moved some heavy elements' by next to nothing, and Bi's in Bi₂Se₃ by over half.", "The gradients are those of the magnetic state, whose order, uneven filling of the orbitals or slight distortion can give a site a gradient or an asymmetry that the structure's symmetry forbids.", "The remaining notes are on the crystal's structure and ground state.", "r²SCAN can choose the wrong magnetic order in a metal."], "caution": "The crystal's structure or ground state is in some doubt; see the notes after the results.", "structure": {"cell": {"a": 5.531, "c": 8.819}, "sites": [["Gd", "4f", "1/3", "2/3", 0.053], ["Ru", "2a", 0, 0, 0], ["Al", "6h", 0.8393, 0.6786, 0.25]], "relaxed_in": "r²SCAN", "starting_structure": "a calculated one from the Alexandria database"}, "values": {"sites": {"Gd": {"isomer_shift_mm_per_s": 0.26, "quadrupole_coupling_mm_per_s": 4.02, "Vzz_1e21_V_per_m2": 9.13, "asymmetry": 0, "Vzz_axis": "along c (towards a neighbouring Gd)"}}}, "ground_state": {"method": "r²SCAN", "program": "dft", "energy_above_hull_meV_per_atom": 0, "magnetic_order": "ferromagnetic", "kind_of_order_is_decided_in_this_method": false}, "notes_on_the_results": {"notes": ["No hyperfine field is given, since in our tests at Eu and Gd its contact part was 3 to 8 times the whole measured field.", "The remaining notes are on the crystal's structure and ground state.", "The magnetic order is undecided, since the lowest states are too close to rank with confidence."]}, "run_times": {"this_property": ["r²SCAN single point with electric field gradients, 2 runs (12 atoms, spin-polarised): 55 s (1,152 k-points) and 78 s (486 k-points) on 16 vCPUs (Intel Xeon)."]}}